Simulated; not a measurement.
{"formula": "NdEuCuS3", "space_group": "Pnma", "property": "electric field gradients and quadrupole couplings", "method": {"name": "r²SCAN", "program": "our DFT code", "known_error": "In our tests on 74 crystals, none a known magnet or with a U, 83 quadrupole couplings lay typically 10% from the measured ones, but small ones can be far off, and in four salts with nearly degenerate d orbitals Fe's Mössbauer splittings were mostly 1.6 to 3 times too large."}, "notes": ["The gradients are for atoms at rest. Vzz is the tensor's principal value of largest size. A coupling is the size of eQVzz/h, for the isotope's tabulated quadrupole moment Q (Stone, IAEA, INDC(NDS)-0833, 2021). A site's number counts its element's sites in the structure's order.", "Spin–orbit coupling is left out, which can move the gradients at and beside Eu. In our tests it moved some heavy elements' by next to nothing, and Bi's in Bi₂Se₃ by over half.", "We haven't compared a gradient at Eu with measurement, so the known error doesn't cover it.", "The gradients are those of the magnetic state, whose order, uneven filling of the orbitals or slight distortion can give a site a gradient or an asymmetry that the structure's symmetry forbids. Where it makes a site's atoms differ, the largest is given. An NQR line leaves out the hyperfine field of that order, which would split it.", "Any hyperfine field from the 4f moments of Nd is left out.", "The remaining notes are on the crystal's structure and ground state.", "Nd is calculated as trivalent, with its 4f electrons held in the core, so their moment and levels are left out. Its PAW file is pslibrary's, regenerated with an added f projector that was set by agreement with VASP.", "r²SCAN can make the volume of a compound of divalent Eu 5% too small.", "r²SCAN puts europium's filled 4f states too high, so the real gap may be much wider than r²SCAN's.", "r²SCAN can choose the wrong magnetic order, or give one to a crystal that really has none."], "caution": "The crystal's structure or ground state is in some doubt; see the notes after the results.", "structure": {"cell": {"a": 11.066, "b": 4.037, "c": 11.425}, "sites": [["Nd", "4c", 0.0136, 0.25, 0.1827], ["Eu", "4c", 0.1825, 0.25, 0.5056], ["Cu", "4c", 0.2571, 0.25, 0.7845], ["S", "4c", 0.1173, 0.25, 0.9413], ["S", "4c", 0.2787, 0.25, 0.1925], ["S", "4c", 0.4497, 0.25, 0.8615]], "relaxed_in": "r²SCAN", "starting_structure": "a calculated one from the Materials Project"}, "values": {"sites": {"Nd": {"Vzz_1e21_V_per_m2": null}, "Eu": {"Vzz_1e21_V_per_m2": -3.66, "asymmetry": 0.35, "isotope": "151Eu", "quadrupole_coupling_size_MHz": 79.8, "highest_NQR_line_MHz": 23.4}, "Cu": {"Vzz_1e21_V_per_m2": 2.14, "asymmetry": 0.25, "Vzz_axis": "at 67° to its shortest bond (to S)", "isotope": "63Cu", "quadrupole_coupling_size_MHz": 11.4, "highest_NQR_line_MHz": 5.74}, "S1": {"Vzz_1e21_V_per_m2": 2.45, "asymmetry": 0.01, "isotope": "33S", "quadrupole_coupling_size_MHz": 4.11, "highest_NQR_line_MHz": 2.05}, "S2": {"Vzz_1e21_V_per_m2": 5.74, "asymmetry": 0.49, "isotope": "33S", "quadrupole_coupling_size_MHz": 9.63, "highest_NQR_line_MHz": 5.0}, "S3": {"Vzz_1e21_V_per_m2": 2.67, "asymmetry": 0.26, "isotope": "33S", "quadrupole_coupling_size_MHz": 4.48, "highest_NQR_line_MHz": 2.26}}}, "ground_state": {"method": "r²SCAN", "program": "our DFT code", "energy_above_hull_meV_per_atom": 0, "magnetic_order_without_the_4f_moments_of_Nd": "antiferromagnetic", "kind_of_order_is_decided_in_this_method": false}, "notes_on_the_results": {"notes": ["In 10²¹ V/m², Vzz comes out as −4.75 (asymmetry 0.25) at Nd. That isn't given as a value, since the 4f electrons are frozen as a round shell, which leaves out their own gradient.", "By Löwdin's projections, Cu's d orbitals hold 9.76 electrons, and dxy + dx²−y² − (dxz + dyz)/2 − dz² is +0.01, with z along the axis of Vzz. These counts move charge from anions to cations, so they compare only between sites with like neighbours, and to about 0.03 electron. A positive imbalance makes Vzz more positive, but uneven p orbitals, which aren't counted, often outweigh it.", "The remaining notes are on the crystal's structure and ground state.", "Learned potentials relaxed some other structures of this formula and put them higher, and DFT didn't calculate them, so one may still be lower.", "The magnetic order is undecided, since the lowest states are too close to rank with confidence."]}, "run_times": {"this_property": ["Our DFT code, r²SCAN single point with electric field gradients (24 atoms, 84 k-points, spin-polarised): 2.6 min on 16 vCPUs (AMD EPYC).", "Our DFT code, r²SCAN single point (24 atoms, 84 k-points, spin-polarised): 1.8 min on 16 vCPUs (AMD EPYC).", "Together these used 71 vCPU-minutes."]}}